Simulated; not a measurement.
{"formula": "Pd2AsTe", "space_group": "P2_1/c", "property": "band gap", "method": {"name": "HSE06, without phonons or spin–orbit coupling, but for the values that name the coupling", "program": "dft", "known_error": "In our tests HSE06 closed several narrow gaps, of up to 0.3 eV, and an optical one of 0.75 eV. A zero can also be false where the real crystal has a lower symmetry."}, "notes": ["The calculation keeps the crystal's symmetry, so it could miss a gap that needs orbitals or charges to order, or atoms to pair."], "caution": "The crystal's structure or ground state is in some doubt; see the notes after the results.", "structure": {"cell": {"a": 8.248, "b": 6.546, "c": 5.889, "beta": 97.22}, "sites": [["Pd", "4e", 0.107, 0.2041, 0.0101], ["Pd", "4e", 0.3191, 0.7188, 0.5708], ["As", "4e", 0.106, 0.5774, 0.8205], ["Te", "4e", 0.3659, 0.0813, 0.7766]], "relaxed_in": "r²SCAN", "starting_structure": "a calculated one from the Alexandria database"}, "values": {"band_gap_eV": 0.0, "band_gap_with_spin_orbit_eV": 0.0}, "ground_state": {"method": "r²SCAN", "program": "dft", "energy_above_hull_meV_per_atom": 48, "band_gap_eV": 0.0, "band_gap_with_spin_orbit_eV": 0.0, "magnetic_order": "none"}, "notes_on_the_results": {"notes": ["When HSE06 is made self-consistent with spin–orbit coupling, there is still no gap.", "The remaining notes are on the crystal's structure and ground state.", "Learned potentials relaxed some other structures of this formula and put them higher, and DFT didn't calculate them, so one may still be lower."]}, "run_times": {"this_property": ["HSE06 single point with band energies (16 atoms, 54 k-points, bands at 16 k-points): 5.7 min on 16 vCPUs (AMD EPYC).", "HSE06 single point (16 atoms, 54 k-points): 3.4 min on 16 vCPUs (AMD EPYC).", "r²SCAN+SOC single point with band energies (16 atoms, 90 k-points, with a search for the band edges over many further k-points): 76 s on 16 vCPUs (Intel Xeon).", "HSE06+SOC single point with band energies (16 atoms, 54 k-points, bands at 4 k-points): 17 min on 16 vCPUs (Intel Xeon).", "Together these used 7.4 vCPU-hours."]}}